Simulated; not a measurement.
{"formula": "MnRh5Zn2", "space_group": "I4/mmm", "property": "electric field gradients and quadrupole couplings", "method": {"name": "r²SCAN", "program": "dft", "known_error": "In our tests on 74 crystals, none a known magnet or with a U, 83 quadrupole couplings lay typically 10% from the measured ones, but small ones can be far off, and in four salts with nearly degenerate d orbitals Fe's Mössbauer splittings were mostly 1.6 to 3 times too large."}, "notes": ["The gradients are for atoms at rest. Vzz is the tensor's principal value of largest size. A coupling is the size of eQVzz/h, for the isotope's tabulated quadrupole moment Q (Stone, IAEA, INDC(NDS)-0833, 2021). A site's number counts its element's sites in the structure's order.", "The remaining notes are on the crystal's structure and ground state.", "r²SCAN can give a metal moments that are too large, or that the real one lacks, and can choose the wrong order."], "caution": "Some of these results are doubtful; see the notes after them.", "structure": {"cell": {"a": 3.907, "c": 14.22}, "sites": [["Mn", "2a", 0, 0, 0], ["Rh", "2b", 0, 0, 0.5], ["Rh", "8g", 0, 0.5, 0.1267], ["Zn", "4e", 0, 0, 0.2492]], "relaxed_in": "r²SCAN", "starting_structure": "a calculated one from the Alexandria database"}, "values": {"sites": {"Mn": {"Vzz_1e21_V_per_m2": 0.5, "asymmetry": 0.42, "Vzz_axis": "at 34° to its shortest bond (to Rh)", "isotope": "55Mn", "quadrupole_coupling_size_MHz": 4.03, "highest_NQR_line_MHz": 1.17}, "Rh1": {"Vzz_1e21_V_per_m2": -4.03, "asymmetry": 0.06}, "Rh2": {"Vzz_1e21_V_per_m2": 1.6, "asymmetry": 0.69}, "Zn": {"Vzz_1e21_V_per_m2": -1.41, "asymmetry": 0.05, "isotope": "67Zn", "quadrupole_coupling_size_MHz": 4.17, "highest_NQR_line_MHz": 1.25}}}, "ground_state": {"method": "r²SCAN", "program": "dft", "energy_above_hull_meV_per_atom": 57, "magnetic_order": "antiferromagnetic"}, "notes_on_the_results": {"notes": ["By Löwdin's projections, Mn's d orbitals hold 5.50 electrons, and dxy + dx²−y² − (dxz + dyz)/2 − dz² is +0.04, with z along the axis of Vzz. These counts move charge from anions to cations, so they compare only between sites with like neighbours, and to about 0.03 electron. A positive imbalance makes Vzz more positive, but uneven p orbitals, which aren't counted, often outweigh it.", "At Rh1, Rh2 and Zn, a coarser mesh of k-points may change the gradient by up to a quarter, or by 0.04 × 10²¹ V/m² where it is small.", "The gradients are those of the magnetic state, whose order, uneven filling of the orbitals or slight distortion can give a site a gradient or an asymmetry that the structure's symmetry forbids. Where it makes a site's atoms differ, the largest is given. Vzz runs from −1.46 to +1.60 at Rh2. An NQR line leaves out the hyperfine field of that order, which would split it."]}, "run_times": {"this_property": ["r²SCAN single point with electric field gradients, 2 runs (16 atoms, spin-polarised): 53 s (480 k-points) and 94 s (972 k-points) on 16 vCPUs (AMD EPYC).", "r²SCAN single point (16 atoms, 480 k-points, spin-polarised): 70 s on 16 vCPUs (AMD EPYC).", "Together these used 58 vCPU-minutes."]}}